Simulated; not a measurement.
{"formula": "C11H8Cl4N3ORe", "space_group": "P-1", "property": "effective masses", "method": {"name": "r²SCAN+rVV10 without spin–orbit coupling or phonons, as the bare bands' conductivity masses, averaged over each edge's carriers at 300 K", "program": "The DFT code and BoltzTraP2 26.3.1"}, "notes": ["A carrier's mass is the harmonic mean over directions.", "The distance to the next band is the least at one k-point, among the states within 0.1 eV of the edge.", "A density-of-states mass gives the effective density of states at 300 K, and can lie under the conductivity mass where a band isn't parabolic.", "Spin–orbit coupling on its heavy atoms can change the masses markedly.", "Coordinates of k are in the reciprocal axes of the conventional cell."], "caution": "The crystal's structure or ground state is in some doubt; see the notes after the results.", "structure": {"cell": {"a": 6.868, "b": 8.452, "c": 13.128, "alpha": 78.48, "beta": 77.8, "gamma": 71.57}, "sites": [["Re", "2i", 0.0145, 0.4178, 0.252], ["C", "2i", 0.0989, 0.2008, 0.0414], ["C", "2i", 0.1218, 0.1056, 0.1401], ["C", "2i", 0.1541, 0.8537, 0.6056], ["C", "2i", 0.1837, 0.124, 0.9519], ["C", "2i", 0.2288, 0.9339, 0.1495], ["C", "2i", 0.2496, 0.6273, 0.5136], ["C", "2i", 0.2517, 0.948, 0.5231], ["C", "2i", 0.2931, 0.9542, 0.9619], ["C", "2i", 0.317, 0.858, 0.0601], ["C", "2i", 0.3514, 0.7128, 0.4289], ["C", "2i", 0.3535, 0.8754, 0.4338], ["O", "2i", 0.1656, 0.4454, 0.1361], ["N", "2i", 0.0259, 0.1793, 0.234], ["N", "2i", 0.0538, 0.9214, 0.695], ["N", "2i", 0.1551, 0.6949, 0.6017], ["H", "2i", 0.0075, 0.3316, 0.034], ["H", "2i", 0.1642, 0.1946, 0.8747], ["H", "2i", 0.2434, 0.0751, 0.5309], ["H", "2i", 0.2423, 0.5022, 0.5115], ["H", "2i", 0.2435, 0.8617, 0.2268], ["H", "2i", 0.4041, 0.726, 0.066], ["H", "2i", 0.4315, 0.9451, 0.3682], ["H", "2i", 0.4278, 0.6509, 0.3604], ["Cl", "2i", 0.0752, 0.3362, 0.6748], ["Cl", "2i", 0.2863, 0.3186, 0.3541], ["Cl", "2i", 0.3115, 0.481, 0.8022], ["Cl", "2i", 0.4008, 0.8603, 0.8498]], "relaxed_in": "r²SCAN+rVV10", "starting_structure": "a measured one from the Crystallography Open Database"}, "values": {"electron_mass_mₑ": 6.3, "electron_masses_by_direction_mₑ": {"at 14° from c": 3.5, "at 14° from the normal to the ac plane": 6.8, "at 12° from a": 23}, "electron_density_of_states_mass_mₑ": 5.8, "effective_density_of_conduction_states_at_300_K_per_cm3": 3.5e+20, "conduction_bottom_at": "zone-boundary point k = (0, 0.5, 0)", "distance_to_the_next_conduction_band_eV": 0.05, "hole_mass_mₑ": 9.5, "hole_masses_by_direction_mₑ": {"at 25° from [110]": 5.0, "at 20° from [1−1−1]": 11, "at 20° from [01−1]": 42}, "hole_density_of_states_mass_mₑ": 7.9, "effective_density_of_valence_states_at_300_K_per_cm3": 5.6e+20, "valence_top_at": "near k = (0.45, 0.23, 0.26)", "distance_to_the_next_valence_band_eV": 0.0}, "ground_state": {"method": "r²SCAN+rVV10", "program": "dft", "energy_above_hull_meV_per_atom": 297, "magnetic_order": "none"}, "notes_on_the_results": {"notes": ["The remaining notes are on the crystal's structure and ground state.", "Its volume ends 5% smaller than in the measured structure from which it began. The calculation leaves out thermal and zero-point expansion.", "In our tests on crystals of molecules, so narrow a gap in r²SCAN+rVV10 was typically 25 to 40% narrower than HSE06's."], "on_the_method": {"known_error": "We have no test on crystals of molecules or on bands as narrow as its electrons' and holes', whose masses depend strongly on the functional, and whose real carriers often hop as small polarons."}}, "run_times": {"this_property": ["r²SCAN+rVV10 single point with band energies, 6 runs (56 atoms, 18 k-points): from 12 s (bands at 34 k-points) to 56 s (bands at 282 k-points) on 16 vCPUs, summing to 3.3 min.", "BoltzTraP2, band interpolation and Boltzmann transport (56 atoms, 8 bands, 322 irreducible k-points): 4 s on 4 vCPUs (Intel Xeon).", "Together these used 53 vCPU-minutes."]}}